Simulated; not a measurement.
{"formula": "EuF3", "space_group": "Pnma", "property": "relaxed structure and ground state", "method": {"name": "r²SCAN", "program": "dft", "in_general": "The crystal is relaxed with density functional theory in a plane-wave PAW code, using r²SCAN, a meta-GGA functional, with spin. DFT starts from a learned potential's guess (PET-MAD or PET-OMat) where that lies near the starting structure, and from the starting structure too where the guess goes far. A few collinear magnetic orders are tried wherever a moment survives, and the relaxation keeps the starting symmetry unless such an order lowers it. All this is at 0 K, for perfectly ordered crystals, without zero-point energy, spin–orbit coupling, a Hubbard U or long-range dispersion forces.", "caveats": ["r²SCAN puts Eu's filled 4f levels too high, which narrows the gap of a compound of divalent Eu or closes it, and its volume can be 5% too small. It also binds trivalent Eu too weakly, by about 0.6 eV for each Eu atom beyond its usual error, in our test against measurement."]}, "notes": ["r²SCAN puts Eu's filled 4f levels too high, which narrows the gap of a compound of divalent Eu or closes it, and its volume can be 5% too small. It also binds trivalent Eu too weakly, by about 0.6 eV for each Eu atom beyond its usual error, in our test against measurement."], "caution": "Some of these results are doubtful; see the notes after them.", "values": {"volume_Å3_per_atom": 12.72, "density_g_per_cm3": 6.82, "formation_energy_eV_per_atom": -3.992, "cohesive_energy_eV_per_atom": 5.2, "band_gap_eV": 0.76, "least_direct_gap_eV": 0.8, "magnetic_order": "ferromagnetic", "net_spin_moment_μB_per_formula_unit": 6.0, "largest_atomic_spin_moment_μB": 5.91}, "structure": {"cell": {"a": 6.64, "b": 7.017, "c": 4.368}, "sites": [["Eu", "4c", 0.133, 0.25, 0.0642], ["F", "4c", 0.4817, 0.25, 0.9267], ["F", "8d", 0.1652, 0.5657, 0.8961]], "relaxed_in": "r²SCAN", "starting_structure": "a measured one from the Crystallography Open Database", "before_relaxation": {"space_group": "Pnma", "cell": {"a": 6.616, "b": 7.013, "c": 4.392}, "sites": [["Eu", "4c", 0.135, 0.25, 0.063], ["F", "4c", 0.478, 0.25, 0.924], ["F", "8d", 0.171, 0.565, 0.893]]}}, "measured": ["Measured at an unlisted temperature: a = 6.616 Å, b = 7.013 Å and c = 4.392 Å (Journal of Alloys and Compounds 347, 1, 2002; COD 1532444). The relaxed volume is 0.1% smaller. In the measured cell, the relaxed fractional coordinates put every atom within 0.05 Å of its measured place."], "notes_on_the_results": {"notes": ["Relaxed EuF₃: space group Pnma, 16 atoms in the primitive cell, 12.72 Å³ per atom, 6.82 g/cm³", "Neighbours: Eu has 9 F at 2.34 to 2.44 Å. F1 has 3 Eu (1 at 2.37, 1 at 2.39 and 1 at 2.44 Å). F2 has 3 Eu (1 at 2.34, 1 at 2.36 and 1 at 2.37 Å). The shortest Eu–Eu distance is 3.70 Å.", "Formation energy: −3.992 eV per atom, from distorted bcc Eu (space group Cmme, antiferromagnetic in r²SCAN) and F₂ molecules.", "A moment of about 6 μB marks Eu as trivalent, or nearly so. The real trivalent ion has no moment in its ground state, since its orbital moment, which is left out here, cancels its spin. r²SCAN also puts its one empty majority-spin 4f level at or just above the Fermi level, which closes any real gap or makes it far too narrow.", "Magnetism: undecided, since the lowest states are too close to rank with confidence. One has opposed spins and no net moment, and the results here are for another, which is ferromagnetic, with a net moment of 6.00 μB per formula unit (μ₀M = 1.374 T). The moments within atomic spheres, whose radii are about 0.4 of each atom's shortest bond and so grow with it, are Eu 5.91 μB.", "This is the lowest state found from 13 collinear starts. On the structure to which parallel spins first relaxed, rougher runs with fewer k-points give the states these energies in meV per Eu, by the share of Eu–Eu pairs that are opposed: none at 3.68 Å, half at 3.99 Å, all at 4.30 Å and 2/3 at 4.41 Å, −25; half at 3.68 Å, half at 3.99 Å, half at 4.30 Å and 2/3 at 4.41 Å, −25; all at 3.68 Å, half at 3.99 Å, none at 4.30 Å and 2/3 at 4.41 Å, −25; none at 3.68 Å, half at 3.99 Å, none at 4.30 Å and 1/3 at 4.41 Å, −24; parallel, 0. With each relaxed and with the full k-points, the best other state (all at 3.68 Å, all at 3.99 Å, all at 4.30 Å and none at 4.41 Å) lies 0.8 meV per Eu higher. The gap depends on the order: in r²SCAN and on the same k-points, the other state, with opposed spins and no net moment, has a gap that is 0.08 eV wider. The list leaves out further states, from −24 up.", "Parallel spins gain 36 meV per Eu by a distortion that changes the crystal's symmetry, to which an opposed order led, and the comparison allows for that. Much of that gain may come from another filling of the f orbitals, and not from the atoms' moves.", "That distortion strains the crystal by up to 0.4% and shifts atoms by up to 0.03 Å, which is averaged out in the structure above. Before that averaging, Eu has 9 F at 2.32 to 2.44 Å.", "The list is from before parallel spins gained 36 meV per Eu, so its differences hold much of that gain, and aren't couplings of the spins.", "Band gap (r²SCAN): 0.76 eV, indirect, from the zone-boundary point k = (0, 0.5, 0.5) to Γ. Both edges belong to the majority spin. The least direct gap within one spin is 0.80 eV, at the zone-boundary point k = (0, 0.5, 0.5). Here k is in the reciprocal axes of the conventional cell."], "on_the_method": {"caveats": ["A moment of about 6 μB marks Eu as trivalent, or nearly so. The real trivalent ion has no moment in its ground state, since its orbital moment, which is left out here, cancels its spin. r²SCAN also puts its one empty majority-spin 4f level at or just above the Fermi level, which closes any real gap or makes it far too narrow."]}}, "run_times": {"this_calculation": ["r²SCAN single point (16 atoms, 48 k-points, spin-polarised): 48 s on 4 vCPUs (AMD EPYC).", "r²SCAN relaxation, 2 runs (16 atoms, 90 k-points, spin-polarised, 7 steps): 45 to 88 s each on 16 vCPUs (AMD EPYC).", "r²SCAN single point, 16 runs (spin-polarised): from 6 s to 40 s (both of those: 32 atoms, 36 k-points, light settings) on 16 vCPUs, summing to 4.9 min.", "r²SCAN single point, 8 runs (16 atoms, spin-polarised, light settings): from 12 s to 22 s (both of those: 60 k-points) on 4 vCPUs (AMD EPYC), summing to 2.2 min.", "r²SCAN relaxation, 4 runs (32 atoms, spin-polarised): from 30 s (48 k-points, 6 steps) to 78 s (90 k-points, 2 steps) on 16 vCPUs, summing to 3.7 min.", "r²SCAN single point with band energies, 2 runs (16 atoms, 180 k-points, spin-polarised): 21 s (bands at 20 k-points) and 27 s (bands at 198 k-points) on 16 vCPUs (AMD EPYC).", "Together these used 3.3 vCPU-hours."]}}